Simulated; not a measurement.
{"formula": "La5MgAg4", "space_group": "P4/mmm", "property": "plasma frequency and Fermi velocity", "method": {"name": "r²SCAN", "program": "The DFT code and BoltzTraP2 26.3.1", "known_error": "In our tests on 28 metals, its plasma frequencies missed the measured ones by 13% in the median and were mostly too high, most of all in the magnets Fe and FeSn, at 1.7 and 2.6 times the measured."}, "notes": ["BoltzTraP2 interpolated the bands from 200 irreducible k-points. The sums over the Fermi surface are at 300 K, without spin–orbit coupling. The plasma frequency is Drude's, unscreened. All electrons are taken to have one mean free path λ, which isn't calculated. Correlations that make electrons heavier are left out.", "These are the figures of the magnetic order that is given, and can change much with that order."], "caution": "The crystal's structure or ground state is in some doubt; see the notes after the results.", "values": {"plasma_frequency_eV": 4.01, "rms_fermi_velocity_1e5_m_per_s": 4.62, "resistivity_times_mean_free_path_1e-16_ohm_m2": 16.0, "lowest_plasma_frequency_eV": 3.51, "highest_plasma_frequency_eV": 4.24, "resistivity_times_mean_free_path_along_best_axis_1e-16_ohm_m2": 14.3, "resistivity_times_mean_free_path_along_worst_axis_1e-16_ohm_m2": 20.6, "spin_polarisation_of_current_percent": -9}, "structure": {"cell": {"a": 3.856, "c": 19.162}, "sites": [["La", "1a", 0, 0, 0], ["La", "2g", 0, 0, 0.1963], ["La", "2g", 0, 0, 0.391], ["Mg", "1d", 0.5, 0.5, 0.5], ["Ag", "2h", 0.5, 0.5, 0.0974], ["Ag", "2h", 0.5, 0.5, 0.2963]], "relaxed_in": "r²SCAN", "starting_structure": "a calculated one from the Alexandria database"}, "ground_state": {"method": "r²SCAN", "program": "dft", "energy_above_hull_meV_per_atom": 15, "magnetic_order": "ferromagnetic", "kind_of_order_is_decided_in_this_method": false}, "notes_on_the_results": {"notes": ["The plasma frequency is 4.24 eV in the ab plane and 3.51 along c, with a root mean square of 4.01.", "The resistivity times λ is 14.3 × 10⁻¹⁶ Ω m² in the ab plane and 20.6 along c, with a harmonic mean of 16.0.", "The mean plasma frequency is 2.70 eV for the majority spin and 2.97 eV for the minority spin, which add in squares. In these sums the two spins have 0.41 and 0.41 states per eV and atom, with root-mean-square velocities of 4.40 and 4.83 × 10⁵ m/s. With one relaxation time, the current's spin polarisation is 9%, in favour of the minority spin.", "The remaining notes are on the crystal's structure and ground state.", "The magnetic order is undecided, since the lowest states are too close to rank with confidence. DFT often gives a metal weak moments that the real one lacks, so this one's may not be real."]}, "run_times": {"this_property": ["r²SCAN single point with band energies, 5 runs (10 atoms, 324 k-points, spin-polarised): from 28 s (bands at 98 k-points) to 54 s (bands at 320 k-points) on 16 vCPUs (AMD EPYC), summing to 3.4 min.", "BoltzTraP2, band interpolation and Boltzmann transport, 3 runs (10 atoms, 20 bands): from 5 s (44 irreducible k-points) to 7 s (200 irreducible k-points) on 4 vCPUs (AMD EPYC), summing to 19 s.", "Together these used 55 vCPU-minutes."]}}